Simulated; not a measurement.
{"formula": "Y6Ir5Zn", "space_group": "Immm", "property": "Mössbauer parameters", "of": {"nucleus": "193Ir"}, "method": {"name": "r²SCAN", "program": "dft", "known_error": "These runs use's own PAW data, which differ from the ground state's."}, "notes": ["Spin–orbit coupling is left out, which can move the gradients at and beside Ir. In our tests it moved some heavy elements' by next to nothing, and Bi's in Bi₂Se₃ by over half.", "Where the asymmetry is near 1, the signs and Vzz's axis say little."], "caution": "Some of these results are doubtful; see the notes after them.", "structure": {"cell": {"a": 4.87, "b": 6.814, "c": 14.653}, "sites": [["Y", "4g", 0, 0.2442, 0], ["Y", "8l", 0, 0.2527, 0.3309], ["Ir", "2b", 0, 0.5, 0.5], ["Ir", "4i", 0, 0, 0.167], ["Ir", "4j", 0.5, 0, 0.3359], ["Zn", "2c", 0.5, 0.5, 0]], "relaxed_in": "r²SCAN", "starting_structure": "a calculated one from the Alexandria database"}, "values": {"sites": {"Ir1": {"isomer_shift_mm_per_s": 1.6, "quadrupole_splitting_mm_per_s": -0.55, "Vzz_1e21_V_per_m2": -3.2, "asymmetry": 0.89, "Vzz_axis": "along b"}, "Ir2": {"isomer_shift_mm_per_s": 1.42, "quadrupole_splitting_mm_per_s": 0.11, "Vzz_1e21_V_per_m2": 0.74, "asymmetry": 0.09, "Vzz_axis": "along a"}, "Ir3": {"isomer_shift_mm_per_s": 1.56, "quadrupole_splitting_mm_per_s": -0.15, "Vzz_1e21_V_per_m2": -0.95, "asymmetry": 0.17, "Vzz_axis": "along c"}}, "mean_isomer_shift_mm_per_s": 1.51}, "ground_state": {"method": "r²SCAN", "program": "dft", "energy_above_hull_meV_per_atom": 49, "magnetic_order": "none"}, "notes_on_the_results": {"notes": ["The parameters are for atoms at rest. Velocities are for the γ ray of 73 keV. The splitting has the sign of eQVzz, for the ground level's tabulated quadrupole moment Q of +751 mb (Stone, IAEA, INDC(NDS)-0833, 2021). A site's number counts its element's sites in the structure's order.", "At Ir1, a coarser mesh of k-points changes the quadrupole splitting by 0.08 mm/s.", "At Ir2, a coarser mesh of k-points changes the quadrupole splitting by 0.01 mm/s.", "At Ir3, a coarser mesh of k-points changes the quadrupole splitting by 0.01 mm/s.", "By Löwdin's projections in the DFT code, Ir1's d orbitals hold 8.15 electrons, and dxy + dx²−y² − (dxz + dyz)/2 − dz² is 0.00, with z along the axis of Vzz; Ir2's d orbitals hold 8.15 electrons, and dxy + dx²−y² − (dxz + dyz)/2 − dz² is −0.01, with z along the axis of Vzz; Ir3's d orbitals hold 8.16 electrons, and dxy + dx²−y² − (dxz + dyz)/2 − dz² is −0.01, with z along the axis of Vzz. These counts move charge from anions to cations, so they compare only between sites with like neighbours, and to about 0.03 electron. A positive imbalance makes Vzz more positive, but uneven p orbitals, which aren't counted, often outweigh it.", "The isomer shift is against Ir metal, from the density at the nucleus by a straight line that is fitted to the measured shifts of 7 sites. So few sites make the known error itself unsure, and five of them are complex ions, which we calculated in salts of our own choice."]}, "run_times": {"this_property": ["r²SCAN single point with electric field gradients (12 atoms, 960 k-points): 82 s on 4 vCPUs (Intel Xeon).", "r²SCAN single point with electric field gradients on a coarser k-mesh as a check (12 atoms, 432 k-points): 36 s on 4 vCPUs (Intel Xeon).", "r²SCAN single point (12 atoms, 432 k-points): 10 s on 16 vCPUs (AMD EPYC).", "Together these used 11 vCPU-minutes."]}}